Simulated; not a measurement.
{"formula": "La2Ni8P", "space_group": "Amm2", "property": "magnetic moments under pressure", "method": {"name": "r²SCAN, from cells of slightly less and more volume with the shape and atoms relaxed, at 0 K", "program": "dft", "known_error": "In our tests of r²SCAN on three strongly magnetic metals, the net moment's fall with pressure was within 12% of the measured one in two of them, but three times too small in YFe₂, and in 29 crystals whose d ln m/d ln V was 1 or more, another meta-GGA found no magnetic order in half, and typically differed by a factor of two in the rest."}, "caution": "The crystal's structure or ground state is in some doubt; see the notes after the results.", "structure": {"cell": {"a": 3.942, "b": 16.54, "c": 4.876}, "sites": [["La", "4d", 0, 0.1214, 0], ["Ni", "2a", 0, 0, 0.493], ["Ni", "2b", 0.5, 0, 0.1732], ["Ni", "4d", 0, 0.2079, 0.5012], ["Ni", "4e", 0.5, 0.1181, 0.4987], ["Ni", "4e", 0.5, 0.2497, 0.2496], ["P", "2b", 0.5, 0, 0.7106]], "relaxed_in": "r²SCAN", "starting_structure": "a calculated one, made by putting other elements into a structure from the Materials Project or the Crystallography Open Database and relaxing it with the learned potential PET-OMat"}, "values": {"log_moment_slope_with_log_volume": 4.59, "hydrostatic_bulk_modulus_GPa": 141}, "ground_state": {"method": "r²SCAN", "program": "dft", "energy_above_hull_meV_per_atom": 29, "magnetic_order": "antiferromagnetic", "kind_of_order_is_decided_in_this_method": false}, "notes_on_the_results": {"notes": ["With 2% less and more volume (steps of 0.02 in ln V), and the shape and atoms relaxed, in the same magnetic order, the pressure changes by +2.95 and −2.69 GPa, which is a bulk modulus of 141 GPa. Each 1% of volume changes a by 0.33%, b by 0.41% and c by 0.26%.", "The integral of the spin density's size, which is 0.18 μB per atom, changes by −9.19% when squeezed and by +9.16% when stretched, so d ln m/d ln V is 4.59.", "The remaining notes are on the crystal's structure and ground state.", "The magnetic order is undecided, since the lowest states are too close to rank with confidence. DFT often gives a metal weak moments that the real one lacks, so this one's may not be real."]}, "run_times": {"this_property": ["r²SCAN relaxation in a fixed cell, 6 runs (22 atoms, 288 k-points, spin-polarised): from 2.8 min (1 step) to 7.2 min (4 steps) on 16 vCPUs (Intel Xeon), summing to 28 min."]}}